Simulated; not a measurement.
{"material": "amorphous Si₀.₈Al₀.₂O₁.₉ on monolayer MoSe₂", "family": "amorphous insulators on monolayer channels", "design": {"channel": "MoSe2", "host": "Si", "guest": "Al", "share": 0.2, "nitrogen": 0}, "what": "one cell of amorphous Si₀.₈Al₀.₂O₁.₉", "formula": "Al8O76Si32", "method": "Quenched from the melt with the learned potential PET-MAD, which also gave the vibrations, and relaxed with its cell in r²SCAN (our DFT code). The gap with vibrations is from one snapshot, so its difference from the gap at rest is noisy. A gap is at Γ. It passes over one filled level for every 20 anions, and up to as many empty ones that are spread over fewer than ten atoms. The optical permittivity is from r²SCAN in VASP.", "check_against_measurements": {"summary": "This method failed its check, against 20 barriers for holes by photoemission on MoS₂ and WS₂ of one or more layers. A change of insulator was 1.31 eV off (root mean square), where 0.5 was allowed and predicting no change gives 1.28. The values were 1.0 eV off, and the worst, one each of TiO₂ and ZnO, 2.5 eV. Three changes of channel on silica were 0.95 eV off, against 0.57. Six conduction edges by internal photoemission were from 0.4 eV too low to 1.4 eV too high. These figures are from before hydrogen was tethered to the anions in the melt. The channel's gap, which the barrier for electrons subtracts, is unchecked, as are the density, the permittivity and the bonds.", "properties": {}}, "caveats": ["By our own rule, a cell is partly crystallised if its cations' strongest Bragg peak is over half a perfect crystal's. Glassy ones have 0.15 to 0.4 of it, and some lie between.", "The hybrid's gaps of these glasses can miss those of real films by about 2 eV either way. Silica's is 9.9 eV against a measured 8.9 (Afanas'ev and Stesmans, 2000)."], "quench_ps": 13.8, "partly_crystallised": false, "density_g_cm3": 2.086, "optical_permittivity_zz": 2.077, "gap_ev": {"r2scan": 5.03, "hse06": 6.123, "dielectric_dependent_pbe0": 9.3, "dielectric_dependent_pbe0_with_vibrations": 8.807}, "cations": {"Al": {"anions_around": 4.125, "median_bond_angstrom": 1.761}, "Si": {"anions_around": 4.031, "median_bond_angstrom": 1.617}}, "largest_force_left_ev_angstrom": 0.042, "structure_from_learned_potential": {"lattice_angstrom": [[12.317, 0.0, 0.0], [0.0, 12.317, 0.0], [0.0, 0.0, 12.317]], "sites_fractional": [["O", 0.2243, 0.6996, 0.5928], ["Al", 0.4174, 0.7641, 0.8342], ["O", 0.639, 0.5693, 0.6662], ["O", 0.6449, 0.0888, 0.5213], ["Si", 0.1571, 0.33, 0.8849], ["O", 0.7997, 0.9877, 0.9415], ["Si", 0.945, 0.731, 0.9961], ["O", 0.9992, 0.8982, 0.5361], ["Si", 0.5057, 0.5912, 0.9723], ["O", 0.3218, 0.2834, 0.6277], ["O", 0.0912, 0.8155, 0.7077], ["Si", 0.723, 0.6668, 0.9123], ["O", 0.3291, 0.2255, 0.1737], ["Si", 0.4731, 0.7373, 0.3448], ["O", 0.9286, 0.4068, 0.8005], ["O", 0.5798, 0.7852, 0.4023], ["Si", 0.1566, 0.4539, 0.4455], ["Si", 0.4345, 0.3442, 0.5936], ["O", 0.741, 0.2332, 0.6496], ["Si", 0.1724, 0.8265, 0.2655], ["O", 0.9064, 0.3197, 0.5357], ["O", 0.5826, 0.051, 0.9646], ["O", 0.3777, 0.7135, 0.4352], ["O", 0.1368, 0.4596, 0.8901], ["O", 0.4804, 0.5305, 0.0867], ["Si", 0.756, 0.0429, 0.465], ["O", 0.2063, 0.576, 0.4199], ["O", 0.0602, 0.1724, 0.3366], ["Si", 0.2542, 0.6889, 0.4673], ["O", 0.6871, 0.2798, 0.4569], ["O", 0.6391, 0.7875, 0.6056], ["Si", 0.9072, 0.4256, 0.4587], ["O", 0.4944, 0.684, 0.737], ["O", 0.1362, 0.2205, 0.5469], ["O", 0.5291, 0.5044, 0.8776], ["O", 0.301, 0.5824, 0.193], ["O", 0.2064, 0.3557, 0.3784], ["Si", 0.681, 0.8004, 0.4828], ["Si", 0.3871, 0.9291, 0.1931], ["O", 0.9533, 0.4427, 0.0392], ["O", 0.442, 0.3844, 0.4683], ["Si", 0.6226, 0.6952, 0.6957], ["Si", 0.0273, 0.4273, 0.1431], ["O", 0.4073, 0.6714, 0.9411], ["Al", 0.2268, 0.2791, 0.1001], ["Al", 0.1727, 0.2161, 0.4079], ["Si", 0.7864, 0.1322, 0.2246], ["O", 0.9933, 0.62, 0.9224], ["O", 0.0525, 0.5486, 0.2052], ["O", 0.8962, 0.8891, 0.74], ["O", 0.1359, 0.3102, 0.7453], ["Al", 0.0362, 0.8324, 0.4221], ["O", 0.619, 0.6612, 0.9898], ["O", 0.968, 0.7007, 0.391], ["Si", 0.9909, 0.2948, 0.7855], ["Al", 0.0039, 0.6862, 0.2424], ["O", 0.7493, 0.912, 0.4741], ["O", 0.1734, 0.6208, 0.0236], ["O", 0.9363, 0.7092, 0.1231], ["O", 0.8571, 0.1031, 0.5295], ["Al", 0.9053, 0.4893, 0.9147], ["Si", 0.1273, 0.5884, 0.9059], ["O", 0.1084, 0.2079, 0.1242], ["Si", 0.1947, 0.3094, 0.6189], ["Si", 0.2002, 0.7442, 0.7168], ["O", 0.4105, 0.4263, 0.2614], ["O", 0.9245, 0.7206, 0.6045], ["O", 0.6978, 0.7274, 0.7983], ["O", 0.164, 0.4259, 0.1207], ["O", 0.2544, 0.9065, 0.2098], ["O", 0.4927, 0.6253, 0.2804], ["O", 0.4351, 0.8275, 0.2596], ["O", 0.5302, 0.2543, 0.6106], ["Si", 0.4838, 0.3595, 0.346], ["Si", 0.8625, 0.2138, 0.6016], ["O", 0.2852, 0.1413, 0.3719], ["O", 0.1479, 0.7087, 0.2103], ["O", 0.7706, 0.066, 0.3374], ["O", 0.3013, 0.8041, 0.7659], ["O", 0.9119, 0.1396, 0.1891], ["Si", 0.5233, 0.9309, 0.9844], ["O", 0.8204, 0.4132, 0.3609], ["Si", 0.9746, 0.8365, 0.651], ["Al", 0.8765, 0.89, 0.8797], ["O", 0.171, 0.6429, 0.7983], ["Si", 0.0197, 0.2079, 0.2195], ["O", 0.9838, 0.3386, 0.2247], ["Si", 0.8809, 0.6619, 0.4962], ["O", 0.4187, 0.9258, 0.067], ["O", 0.0467, 0.8647, 0.2834], ["O", 0.1726, 0.433, 0.5761], ["O", 0.8206, 0.754, 0.9497], ["Si", 0.1813, 0.5742, 0.1469], ["O", 0.4917, 0.8748, 0.8734], ["O", 0.7379, 0.2532, 0.2455], ["Si", 0.3732, 0.1612, 0.2784], ["O", 0.9954, 0.8403, 0.949], ["O", 0.9424, 0.2048, 0.7075], ["O", 0.7829, 0.5519, 0.9078], ["O", 0.4392, 0.4467, 0.6706], ["Si", 0.6963, 0.0038, 0.0199], ["O", 0.0427, 0.2629, 0.9027], ["O", 0.7665, 0.7049, 0.4527], ["Al", 0.522, 0.5295, 0.7409], ["O", 0.4774, 0.2307, 0.3244], ["O", 0.0273, 0.4573, 0.4178], ["Si", 0.6433, 0.2147, 0.5621], ["O", 0.2521, 0.29, 0.9586], ["O", 0.4212, 0.0422, 0.245], ["O", 0.1853, 0.7935, 0.4026], ["Si", 0.4261, 0.5413, 0.2036], ["O", 0.6056, 0.406, 0.3196], ["O", 0.8735, 0.5359, 0.5224], ["Si", 0.7141, 0.3373, 0.3425], ["O", 0.7246, 0.0721, 0.1279], ["O", 0.6352, 0.8867, 0.0481]]}, "structure_after_r2scan": {"lattice_angstrom": [[12.504, -0.336, 0.391], [-0.336, 12.228, -0.084], [0.391, -0.084, 12.156]], "sites_fractional": [["O", 0.236, 0.7034, 0.5922], ["Al", 0.4222, 0.7501, 0.8389], ["O", 0.6404, 0.5587, 0.6612], ["O", 0.633, 0.0775, 0.5265], ["Si", 0.1383, 0.3253, 0.8777], ["O", 0.8204, 0.997, 0.9463], ["Si", 0.9441, 0.7305, 0.0008], ["O", 0.0225, 0.9072, 0.5407], ["Si", 0.5082, 0.5825, 0.9762], ["O", 0.3056, 0.2739, 0.6298], ["O", 0.1068, 0.82, 0.7094], ["Si", 0.7264, 0.6633, 0.9156], ["O", 0.3243, 0.2545, 0.1546], ["Si", 0.4821, 0.7621, 0.3373], ["O", 0.9166, 0.399, 0.8079], ["O", 0.5928, 0.7697, 0.3985], ["Si", 0.1549, 0.4544, 0.4425], ["Si", 0.4259, 0.3287, 0.6039], ["O", 0.7219, 0.2279, 0.6548], ["Si", 0.1855, 0.8224, 0.2633], ["O", 0.8965, 0.3226, 0.5479], ["O", 0.6023, 0.043, 0.9519], ["O", 0.3826, 0.7248, 0.4255], ["O", 0.1199, 0.4551, 0.8863], ["O", 0.4777, 0.5169, 0.0902], ["Si", 0.7448, 0.0406, 0.4639], ["O", 0.2105, 0.5777, 0.4179], ["O", 0.0521, 0.1647, 0.3311], ["Si", 0.2605, 0.6925, 0.4633], ["O", 0.6724, 0.2746, 0.4614], ["O", 0.6398, 0.7797, 0.6082], ["Si", 0.9049, 0.4284, 0.4701], ["O", 0.4995, 0.668, 0.7422], ["O", 0.1276, 0.2164, 0.5364], ["O", 0.5366, 0.4955, 0.8808], ["O", 0.2938, 0.5698, 0.1867], ["O", 0.1971, 0.3586, 0.3649], ["Si", 0.6861, 0.7923, 0.4827], ["Si", 0.4062, 0.9438, 0.1935], ["O", 0.9411, 0.4378, 0.0477], ["O", 0.4457, 0.3748, 0.4803], ["Si", 0.6278, 0.6843, 0.6979], ["Si", 0.018, 0.4253, 0.1446], ["O", 0.4117, 0.6584, 0.9488], ["Al", 0.2176, 0.2857, 0.0851], ["Al", 0.1639, 0.217, 0.394], ["Si", 0.7789, 0.1365, 0.2238], ["O", 0.9902, 0.6173, 0.9291], ["O", 0.0476, 0.5484, 0.2047], ["O", 0.9168, 0.8957, 0.7483], ["O", 0.1157, 0.3046, 0.7388], ["Al", 0.0489, 0.8347, 0.4247], ["O", 0.6185, 0.6598, 0.9943], ["O", 0.9748, 0.7029, 0.3938], ["Si", 0.9732, 0.2868, 0.7884], ["Al", 0.0079, 0.6888, 0.2423], ["O", 0.7498, 0.9097, 0.4711], ["O", 0.1741, 0.619, 0.016], ["O", 0.9355, 0.7098, 0.1302], ["O", 0.8426, 0.1061, 0.5258], ["Al", 0.8972, 0.4838, 0.9241], ["Si", 0.12, 0.5849, 0.9036], ["O", 0.1038, 0.2043, 0.1173], ["Si", 0.1847, 0.3037, 0.6126], ["Si", 0.2077, 0.7444, 0.7189], ["O", 0.4215, 0.4702, 0.2997], ["O", 0.9354, 0.7283, 0.6081], ["O", 0.7056, 0.7147, 0.7969], ["O", 0.1525, 0.4257, 0.1105], ["O", 0.2794, 0.8971, 0.2116], ["O", 0.4782, 0.672, 0.24], ["O", 0.4657, 0.8807, 0.2868], ["O", 0.5125, 0.2355, 0.6179], ["Si", 0.4875, 0.3776, 0.3524], ["Si", 0.8447, 0.2123, 0.6073], ["O", 0.2784, 0.153, 0.3496], ["O", 0.1537, 0.7064, 0.2038], ["O", 0.7532, 0.0667, 0.335], ["O", 0.31, 0.7923, 0.7765], ["O", 0.9045, 0.1355, 0.1868], ["Si", 0.5426, 0.9203, 0.9773], ["O", 0.8212, 0.4144, 0.3742], ["Si", 0.9943, 0.8428, 0.6562], ["Al", 0.8936, 0.8945, 0.8892], ["O", 0.1629, 0.6381, 0.791], ["Si", 0.0136, 0.2027, 0.2167], ["O", 0.9806, 0.3328, 0.2298], ["Si", 0.8864, 0.6655, 0.5039], ["O", 0.4417, 0.9125, 0.0691], ["O", 0.0641, 0.8641, 0.2831], ["O", 0.1751, 0.4289, 0.5715], ["O", 0.8255, 0.7535, 0.9519], ["Si", 0.1786, 0.5713, 0.1402], ["O", 0.5077, 0.8597, 0.8689], ["O", 0.7399, 0.2591, 0.2494], ["Si", 0.367, 0.186, 0.2534], ["O", 0.0023, 0.8412, 0.9555], ["O", 0.9184, 0.1967, 0.712], ["O", 0.7818, 0.5491, 0.9185], ["O", 0.435, 0.4274, 0.6884], ["Si", 0.708, 0.0071, 0.0155], ["O", 0.0234, 0.255, 0.9033], ["O", 0.7764, 0.7033, 0.4599], ["Al", 0.5244, 0.5155, 0.7437], ["O", 0.4688, 0.2579, 0.2995], ["O", 0.0269, 0.4594, 0.4268], ["Si", 0.6283, 0.2045, 0.5682], ["O", 0.2361, 0.2904, 0.9397], ["O", 0.4177, 0.0723, 0.209], ["O", 0.192, 0.7904, 0.4005], ["Si", 0.4201, 0.5564, 0.2032], ["O", 0.6142, 0.4157, 0.3295], ["O", 0.8743, 0.5398, 0.5357], ["Si", 0.7126, 0.3407, 0.3514], ["O", 0.7161, 0.0816, 0.125], ["O", 0.65, 0.8838, 0.0398]]}, "run_times": ["r²SCAN and HSE06 on the channel in our DFT code, 2 runs (3 to 12 atoms): 10 to 58 s each on 16 vCPUs (AMD EPYC).", "melt, quench and vibrations of the glass with PET-MAD, 6 runs (116 atoms): 2,184 to 2,346 s each on 4 vCPUs (AMD EPYC).", "r²SCAN relaxation of the glass in our DFT code, 6 runs (116 atoms): 107 to 225 s each on 16 vCPUs (AMD EPYC, Intel Xeon).", "levels of the glass in our DFT code, once with HSE06 and twice with dielectric-dependent PBE0, 6 runs (116 atoms): 189 to 423 s each on 16 vCPUs (AMD EPYC).", "melt and quench of the film with PET-MAD, 16 runs (157 atoms): 2,177 to 3,056 s each on 4 vCPUs (AMD EPYC).", "relaxation of the sheet on the film with PET-MAD and D3, 16 runs (193 atoms): 630 to 1,792 s each on 4 vCPUs (AMD EPYC).", "r²SCAN+rVV10 relaxation of the stack in our DFT code, 16 runs (193 atoms): 75 to 249 s each on 16 vCPUs (AMD EPYC, Intel Xeon)."]}